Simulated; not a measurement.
{"formula": "C5H7NO3", "space_group": "Fdd2", "property": "spin–orbit splittings at the band edges", "method": {"name": "r²SCAN with spin–orbit coupling", "program": "dft", "known_error": "In our tests on 11 semiconductors with no atom heavier than tellurium, r²SCAN's split-off energies were typically 5% under the measured ones (in Carrier and Wei, arXiv:cond-mat/0403409), while its gaps are usually too narrow, and its spin splittings have had only one test against measurement (Sakano et al., arXiv:1205.3005)."}, "notes": ["The bands, and so the gap, were made self-consistent with spin–orbit coupling, with no atom moved.", "Coordinates of k are in the reciprocal axes of the conventional cell.", "The remaining notes are on the crystal's structure and ground state.", "In a crystal of molecules, the gap in r²SCAN+rVV10 was typically 35 to 45% narrower than by G₀W₀ in our tests."], "structure": {"cell": {"a": 18.222, "b": 18.14, "c": 6.859}, "sites": [["C", "16b", 0.0488, 0.1747, 0], ["C", "16b", 0.0684, 0.3596, 0.6395], ["C", "16b", 0.0761, 0.4456, 0.1332], ["C", "16b", 0.1135, 0.4277, 0.6689], ["C", "16b", 0.1211, 0.1484, 0.9321], ["H", "16b", 0.0203, 0.0694, 0.0725], ["H", "16b", 0.0231, 0.4262, 0.0831], ["H", "16b", 0.038, 0.2077, 0.4931], ["H", "16b", 0.064, 0.3302, 0.7792], ["H", "16b", 0.0853, 0.5045, 0.1425], ["H", "16b", 0.098, 0.3226, 0.5411], ["H", "16b", 0.1201, 0.3393, 0.175], ["O", "16b", 0.0323, 0.2415, 1.0003], ["O", "16b", 0.0696, 0.1622, 0.4775], ["O", "16b", 0.0902, 0.4899, 0.6416], ["N", "16b", 0.0028, 0.1225, 0.0621]], "relaxed_in": "r²SCAN+rVV10", "starting_structure": "a measured one from the Crystallography Open Database"}, "values": {"r²SCAN_gap_without_the_coupling_eV": 3.99, "r²SCAN_gap_with_the_coupling_eV": 3.99, "valence_top_at": "near k = (1, 1, 0.11)", "conduction_bottom_at": "near k = (0, 0, 0.44)", "valence_spin_splitting_meV": 0, "conduction_spin_splitting_meV": 0}, "ground_state": {"method": "r²SCAN+rVV10", "program": "dft", "energy_above_hull_meV_per_atom": 192, "magnetic_order": "none"}, "notes_on_the_results": {"notes": ["Without the coupling, neither edge is a threefold level that lies clear of the other bands, so no split-off energy is given.", "Spins at the valence edge: the band's two branches lie within 1 meV of each other. The edge lies 0.102 Å⁻¹ from the zone-boundary point k = (1, 1, 0), where time reversal makes them meet, and 8.6 meV higher than the band there. That is more than the splitting, so the edge has been moved by something else, and no linear coefficient describes it.", "Spins at the conduction edge: the band's two branches lie within 1 meV of each other. The edge is a valley away from the k-points at which time reversal makes them meet, so it has no linear coefficient.", "The remaining notes are on the crystal's structure and ground state.", "Its volume ends 10% smaller and its cell's c ends 9% shorter than in the measured structure from which it began. The calculation leaves out thermal and zero-point expansion."]}, "run_times": {"this_property": ["r²SCAN single point, 2 runs (64 atoms): 15 s (24 k-points) and 33 s (81 k-points) on 16 vCPUs (Intel Xeon).", "r²SCAN single point with band energies, 3 runs (64 atoms, 24 k-points): from 26 s (bands at 17 k-points) to 40 s (bands at 30 k-points) on 16 vCPUs (Intel Xeon), summing to 1.7 min.", "r²SCAN+SOC single point with band energies (64 atoms, 24 k-points, with a search for the band edges over many further k-points): 2.8 min on 16 vCPUs (Intel Xeon).", "Together these used 84 vCPU-minutes."]}}